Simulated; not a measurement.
{"formula": "Ba2GaBi4", "space_group": "I4/mmm", "property": "electric field gradients and quadrupole couplings", "method": {"name": "r²SCAN+rVV10", "program": "dft", "known_error": "In our tests on 74 crystals, 83 quadrupole couplings of various elements lay typically 10% from the measured ones, and within 25% four times in five, though small ones can be far off."}, "notes": ["The gradients are for atoms at rest. Vzz is the tensor's principal value of largest size. A coupling is the size of eQVzz/h, for the isotope's tabulated quadrupole moment Q (Stone, IAEA, INDC(NDS)-0833, 2021, and for Bi arXiv:2503.19488). The gradients are calculated with harder PAW data than usual, which can change the gradients at elements other than Bi by about a tenth.", "Spin–orbit coupling is left out, which can move the gradients at and beside Bi. In our tests it moved some heavy elements' by next to nothing, and Bi's in Bi₂Se₃ by over half."], "caution": "Some of these results are doubtful; see the notes after them.", "structure": {"cell": {"a": 6.786, "c": 10.764}, "sites": [["Ba", "4c", 0, 0.5, 0], ["Ga", "2a", 0, 0, 0], ["Bi", "8f", 0.25, 0.25, 0.25]], "relaxed_in": "r²SCAN+rVV10", "starting_structure": "a calculated one from the Alexandria database"}, "values": {"sites": {"Ba": {"Vzz_1e21_V_per_m2": 4.03, "asymmetry": 0.51, "isotope": "137Ba", "quadrupole_coupling_size_MHz": 23.0, "highest_NQR_line_MHz": 12.0}, "Ga": {"Vzz_1e21_V_per_m2": 3.65, "asymmetry": 0.0, "isotope": "69Ga", "quadrupole_coupling_size_MHz": 15.1, "highest_NQR_line_MHz": 7.55}, "Bi": {"Vzz_1e21_V_per_m2": -80.1, "asymmetry": 0.51, "Vzz_axis": "at 87° to its shortest bond (to Bi)", "isotope": "209Bi", "quadrupole_coupling_size_MHz": 818, "highest_NQR_line_MHz": 133}}}, "ground_state": {"method": "r²SCAN+rVV10", "program": "dft", "energy_above_hull_meV_per_atom": 152, "magnetic_order": "none"}, "notes_on_the_results": {"notes": ["By Löwdin's projections, Bi's p orbital along the axis of Vzz holds 1.32 electrons, and the two across it 0.98 each on average. These counts move charge from anions to cations, so they compare only between sites with like neighbours, and to about 0.03 electron. In our tests such counts followed large changes of a gradient, but not always those of about 10%.", "At Ba and Ga, a coarser mesh of k-points may change the gradient by up to a quarter, or by 0.04 × 10²¹ V/m² where it is small."]}, "run_times": {"this_property": ["r²SCAN+rVV10 single point with electric field gradients, 2 runs (7 atoms, 800 eV cutoff): 19 s (800 k-points) and 62 s (1,600 k-points) on 16 vCPUs.", "r²SCAN+rVV10 single point (7 atoms, 432 k-points): 36 s on 4 vCPUs (Intel Xeon).", "Together these used 24 vCPU-minutes."]}}